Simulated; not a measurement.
{"formula": "CuAlO2", "space_group": "R-3m", "property": "infrared spectrum", "method": {"name": "r²SCAN, from the harmonic vibrations at Γ and the Born charges", "program": "dft", "known_error": "In our tests of r²SCAN on 200 measured infrared and Raman lines of 41 crystals, half of the frequencies were within 1.6% and nine in ten within 7%, soft ones worst, but no intensity was compared with a measurement."}, "notes": ["By symmetry, the optical modes are A1g + Eg, seen in Raman spectra alone; and 2A2u + 2Eu, seen in infrared spectra alone.", "The lines are at their harmonic, transverse frequencies. Stability away from Γ wasn't calculated. Intensities are areas, averaged over directions and for a mole of the formula as it's written. A relative one has the largest as 100, and is null where symmetry forbids the line. Brackets give the direction of the field that is absorbed. Only the main shares of the kinetic energy are given. A line with no motion named may still stretch bonds.", "The remaining notes are on the crystal's structure and ground state.", "r²SCAN puts Cu's and Ag's filled d levels too high, so such a compound's gap is typically 0.8 to 1.5 eV too narrow, and can close."], "values": {"infrared_active_lines": 4, "strongest_line_cm-1": 507, "its_intensity_km_per_mol": 1633, "total_intensity_km_per_mol": 2607, "highest_polar_longitudinal_frequency_cm-1": 881, "lines": [{"frequency_cm-1": 158, "symmetry": "Eu (⊥ c)", "relative_intensity": 0, "raman_active": false, "kinetic_energy": "Cu 48%, Al 29%, O 23%"}, {"frequency_cm-1": 427, "symmetry": "Eg", "relative_intensity": null, "raman_active": true, "kinetic_energy": "O 100%"}, {"frequency_cm-1": 465, "symmetry": "A2u (∥ c)", "relative_intensity": 0, "raman_active": false, "kinetic_energy": "Cu 45%, Al 43%", "motion": "stretches Cu–O"}, {"frequency_cm-1": 507, "symmetry": "Eu (⊥ c)", "relative_intensity": 100, "raman_active": false, "kinetic_energy": "O 51%, Al 49%", "motion": "stretches Al–O"}, {"frequency_cm-1": 696, "symmetry": "A2u (∥ c)", "relative_intensity": 59, "raman_active": false, "kinetic_energy": "O 62%, Al 35%", "motion": "stretches Al–O and Cu–O"}, {"frequency_cm-1": 773, "symmetry": "A1g", "relative_intensity": null, "raman_active": true, "kinetic_energy": "O 100%", "motion": "stretches Cu–O and Al–O"}]}, "structure": {"cell": {"a": 2.845, "c": 16.943}, "sites": [["Cu", "3a", 0, 0, 0], ["Al", "3b", 0, 0, 0.5], ["O", "6c", 0, 0, 0.1098]], "relaxed_in": "r²SCAN", "starting_structure": "a calculated one from the Materials Project"}, "measured": ["The measured highest Raman-active phonon that isn't an LO mode is 767 cm⁻¹, by Raman scattering (quoted by Salke et al., Vibrational Spectroscopy, 2015).", "A measured frequency includes anharmonicity, which a harmonic one leaves out, and a mode that the measurement doesn't see can lie higher."], "ground_state": {"method": "r²SCAN", "program": "dft", "energy_above_hull_meV_per_atom": 0, "magnetic_order": "none"}, "notes_on_the_results": {"notes": ["The measured lines, matched by symmetry and order, are from Aziziha et al. (arXiv:2008.04408).", "The Born charges, as means over directions and each element's atoms, are 1.07 for Cu, 3.04 for Al and −2.06 for O."]}, "run_times": {"this_property": ["r²SCAN DFPT Γ-point phonons, permittivity and Born charges with their ground state (4 atoms, 400 k-points, 400-point k-mesh for the field's response in a reduced basis): 1.9 min on 4 vCPUs (AMD EPYC)."]}}